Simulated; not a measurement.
{"formula": "SrTeSe2", "space_group": "Pm", "property": "point defect", "of": {"defect": "N on Se's site", "site": ["Se", "2c", -0.0094, 0.25, 0.6492]}, "method": {"name": "HSE06 supercell at one k-point, with the atoms held where r²SCAN+rVV10 left them after a search in PBEsol, and corrected for its size", "program": "VASP 6.6.1, with our DFT code for the band gap and the permittivities, and pydefect 0.10.1 for the correction"}, "notes": ["Charges from +1 to −1 were calculated, in a supercell of 48 atoms whose images lie 11.5 Å apart. There, at one mean-value k-point, away from Γ, VASP relaxed eleven defect structures with PBEsol, and then, with r²SCAN+rVV10, the best at each charge that the defect held. A relaxation stops, often at its first step in the second functional, once it is predicted to gain under 4 meV more in the first or 8 meV in the second, and that gain is counted. One that runs out of steps may have up to 50 meV left. The size correction (after Kumagai and Oba) uses a static permittivity of 9 to 41 by axis. Of two sites it is on the one that is lowest at a charge of −1, by 0.67 eV in PBEsol. Its other charges were started only there, and on another site its levels may differ.", "Only the nearest neighbours are listed, so longer bonds may be left out.", "A shallow level's depth isn't the hybrid's own, since the model takes its mass and permittivity from the study in r²SCAN.", "The remaining notes are on the crystal's structure and ground state.", "Without spin–orbit coupling, a narrow gap in r²SCAN+rVV10 of a compound of Sb, Te, Hg or Tl can be too wide as well as too narrow.", "With spin–orbit coupling a gap in r²SCAN+rVV10 is usually too narrow, so it needn't be nearer the real one than the gap without."], "caution": "Some of these results are doubtful; see the notes after them.", "values": {"host_band_gap_eV": 0.94, "stable_charges": [0, -1], "transition_levels": [{"charges": "0/-1", "above_valence_band_eV": 0.01, "below_conduction_band_eV": 0.93, "kind": "shallow acceptor"}]}, "structure": {"cell": {"a": 4.434, "b": 7.746, "c": 7.077, "beta": 92.34}, "sites": [["Sr", "1a", 0, 0, 0], ["Sr", "1b", 0.0126, 0.5, 0.3013], ["Te", "1a", 0.2559, 0, 0.4734], ["Te", "1b", 0.3258, 0.5, 0.8731], ["Se", "2c", -0.0094, 0.25, 0.6492], ["Se", "2c", 0.5133, 0.2546, 0.1405]], "relaxed_in": "r²SCAN+rVV10", "starting_structure": "a calculated one from the Alexandria database"}, "ground_state": {"method": "r²SCAN+rVV10", "program": "our DFT code", "energy_above_hull_meV_per_atom": 56, "magnetic_order": "none"}, "notes_on_the_results": {"notes": ["VASP then ran HSE06 on two of the defect's structures and on the perfect cell, with the atoms held. Those are the states that were stable in r²SCAN or might become so, and the hybrid hasn't tested any other charge. The valence-band top is the perfect cell's highest level, moved by r²SCAN's step from its k-point to the true top, and the gap of 0.9 eV is HSE06's by our DFT code. These values leave out spin–orbit coupling, which narrows the ground state's gap by 0.12 eV.", "As the Fermi level rises through the gap, the defect's charge goes from 0 to −1. (0/−1) is shallow: no deeper state of its hole was found, and a hydrogen-like model with a calculated band mass of 0.51 free-electron masses binds it by roughly 0.012 eV. No positive state was found to be stable in the gap.", "Counting from the valence-band top, the study from r²SCAN+rVV10's energies, in the same gap, has (0/−1) shallow, about 0.012 eV from the valence-band top by a hydrogen-like model.", "At a charge of −1, it has 2 Te at 2.05 to 2.14 Å and 2 Sr at 2.82 to 2.88 Å, where Se had 2 Te at 2.61 to 2.88 Å and 2 Sr at 3.14 Å, and lies 0.5 Å off the site.", "In HSE06 some of the charge is in a band at a charge of 0, so that state is left out.", "These further numbers aren't settled. A state at a charge of 0 isn't counted, since some of the charge is in a band. If it is counted, then by HSE06's own states, at 0 and −1, (0/−1) lies 0.18 eV above the valence-band top. The energy of so spread a hole depends on the cell. At its one k-point, the perfect crystal's highest filled level lies 0.07 eV below the valence-band top, and the hole gains up to 0.09 eV by exchange with itself."], "on_the_method": {"known_error": "Only two deep acceptors' levels were checked, which were 0.06 and 0.13 eV deeper than measured."}}, "run_times": {"this_property": ["Our DFT code, r²SCAN single point, 2 runs (8 atoms): 14 s (45 k-points) and 21 s (168 k-points) on 4 vCPUs (AMD EPYC).", "Our DFT code, r²SCAN single point with band energies (8 atoms, 90 k-points, bands at 176 k-points): 17 s on 16 vCPUs (AMD EPYC).", "Our DFT code, r²SCAN single point with band energies, 2 runs (8 atoms, 90 k-points): 19 s (bands at 20 k-points) and 25 s (bands at 30 k-points) on 4 vCPUs (AMD EPYC).", "Our DFT code, HSE06 single point with band energies (8 atoms, 72 k-points, bands at 4 k-points): 2.3 min on 16 vCPUs (AMD EPYC).", "Our DFT code, r²SCAN single point with band energies (8 atoms, 84 k-points, bands at 4 k-points): 17 s on 4 vCPUs (Intel Xeon).", "Our DFT code, r²SCAN DFPT Γ-point phonons, permittivity and Born charges with their ground state (8 atoms, 90 k-points, 420-point k-mesh for the density and further k-points of its own for the field's response): 90 s on 16 vCPUs (AMD EPYC).", "pydefect, finite-size charge corrections, 12 runs: 2 to 3 s each on 4 vCPUs, summing to 27 s.", "Its runs, timed or not, include those on the perfect crystal, and the semilocal search for the defect's structures."]}}